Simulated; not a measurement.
{"formula": "BaSrCuGe2Si", "space_group": "Fmmm", "property": "electric field gradients and quadrupole couplings", "method": {"name": "r²SCAN", "program": "dft", "known_error": "In our tests on 74 crystals, 83 quadrupole couplings of various elements lay typically 10% from the measured ones, and within 25% four times in five, though small ones can be far off."}, "notes": ["The gradients are for atoms at rest. Vzz is the tensor's principal value of largest size. A coupling is the size of eQVzz/h, for the isotope's tabulated quadrupole moment Q (Stone, IAEA, INDC(NDS)-0833, 2021)."], "caution": "Some of these results are doubtful; see the notes after them.", "values": {"sites": {"Ba": {"Vzz_1e21_V_per_m2": 3.71, "asymmetry": 0.68, "isotope": "137Ba", "quadrupole_coupling_size_MHz": 21.2, "highest_NQR_line_MHz": 11.4}, "Sr": {"Vzz_1e21_V_per_m2": -1.63, "asymmetry": 0.02, "isotope": "87Sr", "quadrupole_coupling_size_MHz": 12.0, "highest_NQR_line_MHz": 2.01}, "Cu": {"Vzz_1e21_V_per_m2": 5.28, "asymmetry": 0.15, "Vzz_axis": "along b", "isotope": "63Cu", "quadrupole_coupling_size_MHz": 28.1, "highest_NQR_line_MHz": 14.1}, "Ge": {"Vzz_1e21_V_per_m2": 7.48, "asymmetry": 0.12, "isotope": "73Ge", "quadrupole_coupling_size_MHz": 35.5, "highest_NQR_line_MHz": 5.9}, "Si": {"Vzz_1e21_V_per_m2": 2.47, "asymmetry": 0.56}}}, "structure": {"cell": {"a": 8.463, "b": 9.701, "c": 14.552}, "sites": [["Ba", "8h", 0, 0.2463, 0], ["Sr", "8f", 0.25, 0.25, 0.25], ["Cu", "8i", 0, 0, 0.3286], ["Ge", "16n", 0.2477, 0, 0.4121], ["Si", "8i", 0, 0, 0.171]], "relaxed_in": "r²SCAN", "starting_structure": "a calculated one from the Open Quantum Materials Database"}, "ground_state": {"method": "r²SCAN", "program": "dft", "energy_above_hull_meV_per_atom": 6, "magnetic_order": "none"}, "notes_on_the_results": {"notes": ["By Löwdin's projections, Cu's d orbitals hold 9.73 electrons, and dxy + dx²−y² − (dxz + dyz)/2 − dz² is −0.05, with z along the axis of Vzz. These counts move charge from anions to cations, so they compare only between sites with like neighbours, and to about 0.03 electron. A positive imbalance makes Vzz more positive, but uneven p orbitals, which aren't counted, often outweigh it.", "At Ba, Sr, Ge and Si, a coarser mesh of k-points may change the gradient by up to a quarter, or by 0.04 × 10²¹ V/m² where it is small."]}, "run_times": {"this_property": ["r²SCAN single point with electric field gradients (12 atoms, 720 k-points): 21 s on 16 vCPUs (AMD EPYC).", "r²SCAN single point with electric field gradients (12 atoms, 288 k-points): 42 s on 4 vCPUs (AMD EPYC).", "r²SCAN single point (12 atoms, 288 k-points): 57 s on 4 vCPUs (AMD EPYC).", "Together these used 12 vCPU-minutes."]}}